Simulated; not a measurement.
{"formula": "RbSrUBr6", "space_group": "P-31c", "property": "electric field gradients and quadrupole couplings", "method": {"name": "r²SCAN+U (U = 1 eV on uranium)", "program": "dft", "known_error": "In our tests on 74 crystals, none a known magnet or with a U, 83 quadrupole couplings lay typically 10% from the measured ones, but small ones can be far off, and in four salts with nearly degenerate d orbitals Fe's Mössbauer splittings were mostly 1.6 to 3 times too large."}, "notes": ["The gradients are for atoms at rest. Vzz is the tensor's principal value of largest size. A coupling is the size of eQVzz/h, for the isotope's tabulated quadrupole moment Q (Stone, IAEA, INDC(NDS)-0833, 2021).", "Spin–orbit coupling is left out, which can move the gradients at and beside U. In our tests it moved some heavy elements' by next to nothing, and Bi's in Bi₂Se₃ by over half.", "The gradients are those of the magnetic state, whose order, uneven filling of the orbitals or slight distortion can give a site a gradient or an asymmetry that the structure's symmetry forbids. Where it makes a site's atoms differ, the largest is given. An NQR line leaves out the hyperfine field of that order, which would split it.", "The remaining notes are on the crystal's structure and ground state.", "The ground state's moments on uranium are the spins alone, without the orbital moments that spin–orbit coupling brings. The real moments on uranium, and their order, may be quite different, or they may vanish.", "In our tests on UO₂, CeO₂ and CeF₃, the gap in r²SCAN+U was about 1 to 3 eV too narrow (against the measured gaps in Chen and Kaltsoyannis, J. Phys. Chem. C 126, 11426, 2022; Lukens et al., Chemical Science, 2023; and Itoh et al., Journal of Luminescence, 2009).", "With spin–orbit coupling a gap in r²SCAN+U is usually too narrow, so it needn't be nearer the real one than the gap without.", "r²SCAN+U can choose the wrong magnetic order, or give one to a crystal that really has none."], "caution": "The crystal's structure or ground state is in some doubt; see the notes after the results.", "structure": {"cell": {"a": 7.825, "c": 14.379}, "sites": [["Rb", "2b", 0, 0, 0], ["Sr", "2c", "1/3", "2/3", 0.25], ["U", "2d", "2/3", "1/3", 0.25], ["Br", "12i", 0.0117, 0.3749, 0.6336]], "relaxed_in": "r²SCAN+U (U = 1 eV on uranium)", "starting_structure": "a calculated one from the Alexandria database"}, "values": {"sites": {"Rb": {"Vzz_1e21_V_per_m2": 0.24, "asymmetry": 0.0, "isotope": "87Rb", "quadrupole_coupling_size_MHz": 0.766, "highest_NQR_line_MHz": 0.383}, "Sr": {"Vzz_1e21_V_per_m2": 1.02, "asymmetry": 0.0, "isotope": "87Sr", "quadrupole_coupling_size_MHz": 7.53, "highest_NQR_line_MHz": 1.25}, "U": {"Vzz_1e21_V_per_m2": null}, "Br": {"Vzz_1e21_V_per_m2": -6.76, "asymmetry": 0.71, "Vzz_axis": "at 86° to its shortest bond (to U)", "isotope": "79Br", "quadrupole_coupling_size_MHz": 50.4, "highest_NQR_line_MHz": 27.3}}}, "ground_state": {"method": "r²SCAN+U", "program": "dft", "energy_above_hull_meV_per_atom": 29, "magnetic_order": "ferromagnetic", "kind_of_order_is_decided_in_this_method": false}, "notes_on_the_results": {"notes": ["In 10²¹ V/m², Vzz comes out as +0.99 (asymmetry 0.00) at U. That isn't given as a value, since the f shell may be partly filled, and this calculation can't be relied on for which of its orbitals are filled.", "By Löwdin's projections, Br's p orbital along the axis of Vzz holds 1.87 electrons, and the two across it 1.80 each on average. These counts move charge from anions to cations, so they compare only between sites with like neighbours, and to about 0.03 electron. In our tests an imbalance of under 0.2 electron followed the gradient poorly.", "The remaining notes are on the crystal's structure and ground state.", "The magnetic order is undecided, since the lowest states are too close to rank with confidence. The spins lie 7.8 Å or more apart and hardly couple, so they would be paramagnetic at all but the lowest temperatures.", "The electrons with a U may settle in several states, and this is the lowest that a search found in this cell."]}, "run_times": {"this_property": ["r²SCAN+U single point with electric field gradients (18 atoms, 75 k-points, spin-polarised): 34 s on 16 vCPUs (Intel Xeon).", "r²SCAN+U single point (18 atoms, 75 k-points, spin-polarised): 57 s on 16 vCPUs (Intel Xeon).", "Together these used 24 vCPU-minutes."]}}